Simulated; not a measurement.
{"formula": "CuP2", "space_group": "P2_1/c", "property": "relaxed structure and ground state", "method": {"name": "rev-vdW-DF2", "program": "VASP 6.6.1", "in_general": "The crystal is relaxed with density functional theory in VASP, a plane-wave PAW code, using rev-vdW-DF2, a nonlocal van der Waals functional, with spin. DFT starts from a learned potential's guess (PET-MAD or PET-OMat) where that lies near the starting structure, and from the starting structure too where the guess goes far. A few collinear magnetic orders are tried wherever a moment survives, and the relaxation keeps the starting symmetry unless such an order lowers it. All this is at 0 K, for perfectly ordered crystals, without zero-point energy, spin–orbit coupling or a Hubbard U. VASP gives the energies, forces and stresses, and our own optimiser moves the atoms and the cell, with the stress corrected for the finite cutoff."}, "values": {"volume_Å3_per_atom": 16.15, "density_g_per_cm3": 4.3, "formation_energy_eV_per_atom": -0.134, "band_gap_eV": 0.81, "least_direct_gap_eV": 0.86, "magnetic_order": "none"}, "structure": {"cell": {"a": 5.791, "b": 4.82, "c": 7.523, "beta": 112.62}, "sites": [["Cu", "4e", 0.1461, 0.037, 0.4185], ["P", "4e", 0.2444, 0.7216, 0.6987], ["P", "4e", 0.4056, 0.1171, 0.0797]], "relaxed_in": "rev-vdW-DF2", "starting_structure": "a measured one from the Crystallography Open Database", "before_relaxation": {"space_group": "P2_1/c", "cell": {"a": 5.802, "b": 4.807, "c": 7.525, "beta": 112.68}, "sites": [["Cu", "4e", 0.1435, 0.0395, 0.4158], ["P", "4e", 0.2493, 0.7212, 0.6989], ["P", "4e", 0.4066, 0.1147, 0.0805]]}}, "measured": ["Measured at an unlisted temperature: a = 5.802 Å, b = 4.807 Å, c = 7.525 Å and β = 112.68° (Acta Chemica Scandinavica 19, 229, 1965; COD 1541349). The relaxed volume is 0.1% larger. In the measured cell, the relaxed fractional coordinates put every atom within 0.03 Å of its measured place."], "notes_on_the_results": {"notes": ["Relaxed CuP₂: space group P2_1/c, 12 atoms in the primitive cell, 16.15 Å³ per atom, 4.30 g/cm³", "Neighbours: Cu has 4 P at 2.26 to 2.48 Å and 1 Cu at 2.47 Å [CuP₄, with angles of 96 to 119°; 1 more P at 3.29 Å]. P1 has 2 P at 2.21 and 2.23 Å and 3 Cu (1 at 2.31, 1 at 2.39 and 1 at 2.48 Å). P2 has 3 P (1 at 2.21, 1 at 2.22 and 1 at 2.23 Å) and 1 Cu at 2.26 Å.", "Formation energy: −0.134 eV per atom, from fcc Cu (space group Fm-3m) and black P (space group Cmce; measured enthalpies start from red P or else from white P, which lies higher).", "Magnetism: no moments survive from a start with parallel spins.", "Band gap (rev-vdW-DF2): 0.81 eV, indirect, from a point near k = (0, 0.33, 0) to a point near k = (0.08, 0, 0.19). The least direct gap is 0.86 eV, at a point near k = (0.01, 0, 0.19). Here k is in the reciprocal axes of the conventional cell."]}, "run_times": {"this_calculation": ["VASP, rev-vdW-DF2 single point, 2 runs (12 atoms): 34 s (24 k-points, spin-polarised, light settings) and 59 s (96 k-points) on 16 vCPUs.", "The learned potential PET-OMat, finite-difference Hessian to precondition DFT's relaxation, 2 runs (12 atoms): 9 to 11 s each on 4 vCPUs (AMD EPYC).", "VASP, rev-vdW-DF2 relaxation, 2 runs (12 atoms): 87 s (24 k-points, 4 steps) and 2.2 min (96 k-points, 3 steps) on 16 vCPUs (AMD EPYC).", "VASP, rev-vdW-DF2 single point with band energies (12 atoms, 96 k-points, bands at 256 k-points): 2.1 min on 16 vCPUs (AMD EPYC).", "Together these used 2.0 vCPU-hours."]}}